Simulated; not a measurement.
{"material": "Two layers of WSi₂N₄, parallel, at +2% biaxial strain", "series": ["Two layers of WSi₂N₄, parallel: the biaxial strain changes"], "method": "Plane-wave PAW DFT in VASP, with static nuclei and a dipole correction, for a free-standing stack. It's relaxed in r²SCAN+rVV10 at 550 eV and 15×15 k-points, and again in each of rev-vdW-DF2, optB86b-vdW and LDA, on that method's own lattice. The lattice is the lone layer's, with the stated strain (positive is tensile). HSE06-D3(BJ) gives single points on the r²SCAN+rVV10 structures, at 450 eV and 6×6 k-points. Levels are generalised Kohn–Sham ones, on the mesh and the lines of symmetry, or for HSE06 on its mesh and at the main method's edges and valleys. Spin–orbit coupling is left out unless it's named, and starts with spin were tried in r²SCAN+rVV10. Each layer's type of structure is assumed, and it may never have been made in that form. The whole upper layer is shifted along the cell's long diagonal, and at each shift only its mean place in the plane is held. Each stacking keeps its symmetry, which in the hollows is threefold. Barriers and stresses are read from a Fourier series through those energies and slopes. Real bilayers switch by moving their walls, so the barrier gives no coercive field. The FFT grids are set by hand, so that compared runs share them, and VASP warns wherever one is under its accurate size.", "definitions": "In the eclipsed stacking the facing anions lie over each other, and the hollow ones are a third and two thirds of the cell's long diagonal from it. A stacking's letters are its planes' sites from the bottom, with capitals for the anions and a space between layers. Two layers are parallel if the sites run the same way from the first plane of each to its second. The binding energy is against the layers alone on the same lattice, per area of one interface, and a spacing is between the facing planes of atoms. The potential's step is the electrostatic potential in the vacuum above less that below, and so is positive where the dipole points up. An electron's vacuum level is that much higher below than above. The polarisation is the dipole per area, which is ε₀ times the step. The moved electrons are those that cross the middle of a gap as the layers are put together.", "known_errors": ["Against measurements, r²SCAN+rVV10's mean absolute error, as a share of their mean, is 16% for the steps of BN's and four dichalcogenides' parallel stacks of 2 to 6 layers (chiefly Wang et al., arXiv:2108.07659, and Cao et al., arXiv:2407.20303; 14 values, mostly too low; 18% in changes between like cases, with 13 of 16 the right way; mark met); 2.8% for a BN bilayer's steps up to 1.7 GPa (arXiv:2609.30491; 5 values, mostly too high; 13% in changes between like cases, with 10 of 10 the right way; mark met); 6% for the splittings at K between the layers of WSe₂ (2 values; 36% in changes between like cases, with 1 of 1 the right way; mark met); 7% for bilayers' shear modes (10 values, mostly too low; 29% in changes between like cases, with 4 of 4 the right way; mark met); 6% for their breathing modes (7 values, mostly too low; 48% in changes between like cases, with 5 of 5 the right way; mark met); 51% for a shear wall's width in WS₂ (Weston et al., arXiv:1911.12664, who don't define it; 1 value, too high; mark missed); 0.3% for hexagonal layers' lattice constants, against their bulk crystals' (11 values, mostly too high; 2.2% in changes between like cases, with 53 of 53 the right way; mark met); 1.6% for the distances between layers' middles, against their bulk crystals' (13 values, mostly too high; 3.4% in changes between like cases, with 67 of 67 the right way; mark met). The marks are our own, and were set beforehand.", "Barriers and binding energies weren't checked against measurements. In an early sample of these bilayers, the bridge's energy differs from the RPA's by 6% (40 cases, and 30% at worst) in r²SCAN+rVV10, and by 77% (40 cases, mostly above, and 124% at worst) in HSE06-D3(BJ). Neither the RPA nor HSE06-D3(BJ) has its own spacings, on which that energy depends steeply.", "The LDA has no long-range dispersion. Its binding energies in an early sample of bilayers differ from r²SCAN+rVV10's by 34% (144 cases, mostly below, and 50% at worst).", "In an early sample, Quantum ESPRESSO differs from VASP by 7% (47 cases, mostly below, and at worst −9.9 against +1.9 mV) in the step, and 11% (56 cases, mostly below, and 18% at worst) in the bridge's energy. Each such percentage is the sum of the differences' sizes over the sum of the values'. A later case can differ by more than the sample's worst.", "A Janus layer's own step differs between the codes through Quantum ESPRESSO's potentials, which were made for PBE. In one MoSSe layer its step is 11% under VASP's with PseudoDojo's and 5% over with SG15's, while harder potentials move VASP's by under 2%.", "Band edges and gaps weren't checked against measurements. These methods' gaps, HSE06's included, are usually under a free layer's quasiparticle gap."], "layers_from_the_bottom": [{"layer": "WSi₂N₄", "structure": "of MoSi₂N₄'s type", "r²SCAN+rVV10": {"own_lattice_constant_A": 2.895, "strain_percent": 2.0, "size_of_its_own_step_V": 0.0}}], "symmetry": "The two hollow stackings are each other's mirror images, with the same energy and opposite dipoles. So only the first is listed, and the bridge and the eclipsed stacking have no vertical dipole.", "lattice_constant_A": {"r²SCAN+rVV10": 2.953, "rev-vdW-DF2": 2.967, "optB86b-vdW": 2.967, "LDA": 2.943}, "binding_energy_in_the_lower_hollow_meV_per_A2": {"r²SCAN+rVV10": 27.23, "LDA": 10.22}, "stackings": {"first hollow": {"sites": "AbBcBbA BcCaCcB", "spacing_A": {"r²SCAN+rVV10": 2.989, "rev-vdW-DF2": 2.986, "optB86b-vdW": 2.974, "LDA": 2.974}, "potential's_step_mV": {"r²SCAN+rVV10": 165.2, "rev-vdW-DF2": 175.5, "optB86b-vdW": 179.4, "LDA": 182.6, "HSE06-D3(BJ)": 160.0}, "upward_force_left_on_the_upper_layer_eV_per_A_per_cell": {"HSE06-D3(BJ)": -0.076}, "electrons_moved_up_1e12_per_cm2": {"r²SCAN+rVV10": [-3.38]}, "rise_of_the_mean_potential_at_the_atoms_between_the_layers_mV": {"r²SCAN+rVV10": 161.2, "rev-vdW-DF2": 171.3, "rev-vdW-DF2 with spin–orbit coupling": 171.4, "optB86b-vdW": 175.2, "LDA": 178.0, "HSE06": 156.3}, "shear_mode_of_rigid_layers_per_cm": {"r²SCAN+rVV10": 16.5, "rev-vdW-DF2": 16.0, "optB86b-vdW": 16.2, "LDA": 15.6}, "breathing_mode_of_rigid_layers_per_cm": {"r²SCAN+rVV10": 28.6, "rev-vdW-DF2": 27.5, "optB86b-vdW": 28.0, "LDA": 24.3}, "gap_eV": {"r²SCAN+rVV10": 1.575, "rev-vdW-DF2": 1.413, "rev-vdW-DF2 with spin–orbit coupling": 1.39, "optB86b-vdW": 1.411, "LDA": 1.363, "HSE06": 2.02}, "valence_and_conduction_edges_against_the_vacuum_above_eV": {"r²SCAN+rVV10": [-4.855, -3.28], "rev-vdW-DF2": [-4.989, -3.577], "rev-vdW-DF2 with spin–orbit coupling": [-5.007, -3.617], "optB86b-vdW": [-4.944, -3.533], "LDA": [-4.949, -3.586], "HSE06": [-5.182, -3.162]}, "their_places": {"r²SCAN+rVV10": ["Γ, with 95% and 5% on the layers from the bottom", "K, with 0% and 100% on the layers from the bottom"], "rev-vdW-DF2 with spin–orbit coupling": ["Γ, with 95% and 5% on the layers from the bottom", "K, with 0% and 100% on the layers from the bottom"], "HSE06": ["Γ, with 96% and 4% on the layers from the bottom", "K, with 0% and 100% on the layers from the bottom"]}}, "bridge": {"sites": "midway between the hollows", "energy_over_the_first_hollow_meV_per_cell": {"r²SCAN+rVV10": 14.85, "LDA": 12.42, "HSE06-D3(BJ)": 20.61}, "spacing_A": {"r²SCAN+rVV10": 3.08, "LDA": 3.097}, "upward_force_left_on_the_upper_layer_eV_per_A_per_cell": {"HSE06-D3(BJ)": -0.07}}, "eclipsed": {"sites": "AbBcBbA AbBcBbA", "energy_over_the_first_hollow_meV_per_cell": {"r²SCAN+rVV10": 72.29, "rev-vdW-DF2": 65.04, "optB86b-vdW": 66.95, "LDA": 49.38, "HSE06-D3(BJ)": 100.77}, "spacing_A": {"r²SCAN+rVV10": 3.531, "rev-vdW-DF2": 3.53, "optB86b-vdW": 3.5, "LDA": 3.663}, "upward_force_left_on_the_upper_layer_eV_per_A_per_cell": {"HSE06-D3(BJ)": -0.056}}}, "sliding_between_the_hollows": {"change_in_the_step_from_the_first_to_the_second_mV": {"r²SCAN+rVV10": -330.5, "rev-vdW-DF2": -351.0, "optB86b-vdW": -358.8, "LDA": -365.2, "HSE06-D3(BJ)": -320.0}, "half_the_change_in_polarisation_pC_per_m": {"r²SCAN+rVV10": 1.463, "rev-vdW-DF2": 1.554, "optB86b-vdW": 1.588, "LDA": 1.617, "HSE06-D3(BJ)": 1.417}, "methods_agree_on_that_change's_sign": "yes", "barrier_from_the_lower_hollow_meV_per_cell": {"r²SCAN+rVV10": 14.85, "LDA": 12.42}, "barrier_from_the_lower_hollow_meV_per_A2": {"r²SCAN+rVV10": 1.966, "LDA": 1.656}, "largest_shear_stress_out_of_the_lower_hollow_MPa": {"r²SCAN+rVV10": 578.0, "rev-vdW-DF2": 525.0, "optB86b-vdW": 537.0, "LDA": 490.0}}, "lone_wall_between_opposite_domains": {"model": "These are worked out from each method's sliding curve and the layer's stiffness, by the continuum Frenkel–Kontorova model of two flat sheets that share the strain, and not from a cell with a wall in it. A shear wall runs along the slip, and a tensile one across it. The width is the slip over its steepest gradient.", "layer's_C11_and_C12_N_per_m": {"r²SCAN+rVV10": [527.5, 128.5], "rev-vdW-DF2": [491.9, 120.8], "optB86b-vdW": [492.5, 121.6], "LDA": [512.2, 132.6]}, "shear_wall's_energy_eV_per_nm": {"r²SCAN+rVV10": 1.764, "rev-vdW-DF2": 1.632, "optB86b-vdW": 1.649, "LDA": 1.584}, "shear_wall's_width_nm": {"r²SCAN+rVV10": 6.78, "rev-vdW-DF2": 6.88, "optB86b-vdW": 6.79, "LDA": 7.19}, "tensile_wall's_energy_eV_per_nm": {"r²SCAN+rVV10": 2.868, "rev-vdW-DF2": 2.657, "optB86b-vdW": 2.687, "LDA": 2.601}, "tensile_wall's_width_nm": {"r²SCAN+rVV10": 11.03, "rev-vdW-DF2": 11.2, "optB86b-vdW": 11.07, "LDA": 11.8}}, "r²SCAN+rVV10_along_the_long_diagonal": {"shift_from_the_eclipsed_stacking_A": [0.0, 0.852, 1.705, 2.131, 2.557], "energy_meV_per_cell": [72.29, 43.74, 0.0, 8.23, 14.85], "spacing_A": [3.531, 3.275, 2.989, 3.036, 3.08], "potential's_step_mV": [0.0, 31.6, 165.2, 109.1, 0.0]}, "r²SCAN+rVV10_structure_in_the_first_hollow": {"cell_A": [[2.5574, -1.4765, 0.0], [2.5574, 1.4765, 0.0], [0.0, 0.0, 31.0]], "fractional_positions": {"N": "0.0000 0.0000 0.2296; 0.3333 0.3333 0.3008; 0.3333 0.3333 0.3807; 0.0000 0.0000 0.4518; 0.3333 0.3333 0.5482; 0.6667 0.6667 0.6193; 0.6667 0.6667 0.6992; 0.3333 0.3333 0.7704", "Si": "0.3333 0.3333 0.2447; 0.3333 0.3333 0.4367; 0.6667 0.6667 0.5633; 0.6667 0.6667 0.7553", "W": "0.6667 0.6667 0.3407; 0.0000 0.0000 0.6593"}}, "run_times": ["r²SCAN+rVV10 relaxation in VASP, 8 runs (7 to 14 atoms): 130 to 1,025 s each on 16 vCPUs (AMD EPYC, Intel Xeon).", "r²SCAN+rVV10 relaxation in VASP, 4 runs (14 atoms): 688 to 1,058 s each on 32 vCPUs (AMD EPYC, Intel Xeon).", "r²SCAN+rVV10 single point and bands in VASP (14 atoms): 268 s on 32 vCPUs (AMD EPYC).", "r²SCAN+rVV10 single points in VASP (14 atoms): 1,228 s on 16 vCPUs (Intel Xeon).", "rev-vdW-DF2 relaxation in VASP, 3 runs (7 atoms): 66 to 322 s each on 8 vCPUs (AMD EPYC, Intel Xeon).", "rev-vdW-DF2 relaxation in VASP, 7 runs (7 to 14 atoms): 240 to 896 s each on 16 vCPUs (AMD EPYC, Intel Xeon).", "rev-vdW-DF2 single point and bands in VASP (14 atoms): 170 s on 32 vCPUs (Intel Xeon).", "rev-vdW-DF2 single point and bands with spin–orbit coupling in VASP (14 atoms): 888 s on 32 vCPUs (Intel Xeon).", "rev-vdW-DF2 single points in VASP (14 atoms): 801 s on 16 vCPUs (AMD EPYC).", "optB86b-vdW relaxation in VASP, 3 runs (7 atoms): 70 to 283 s each on 8 vCPUs (AMD EPYC, Intel Xeon).", "optB86b-vdW relaxation in VASP, 7 runs (7 to 14 atoms): 203 to 838 s each on 16 vCPUs (AMD EPYC, Intel Xeon).", "optB86b-vdW single point and bands in VASP (14 atoms): 142 s on 32 vCPUs (AMD EPYC).", "optB86b-vdW single points in VASP (14 atoms): 570 s on 16 vCPUs (Intel Xeon).", "LDA relaxation in VASP, 3 runs (7 atoms): 53 to 152 s each on 8 vCPUs (AMD EPYC).", "LDA relaxation in VASP, 7 runs (7 to 14 atoms): 111 to 1,601 s each on 16 vCPUs (AMD EPYC, Intel Xeon).", "LDA single point and bands in VASP (14 atoms): 89 s on 32 vCPUs (Intel Xeon).", "LDA single points in VASP (14 atoms): 695 s on 16 vCPUs (AMD EPYC).", "HSE06-D3(BJ) single point in VASP, 3 runs (14 atoms): 619 to 1,027 s each on 32 vCPUs (AMD EPYC).", "r²SCAN+rVV10 single points with spin in VASP (14 atoms): 1,086 s on 16 vCPUs (Intel Xeon).", "r²SCAN+rVV10 single points of the layers, together and alone, in VASP (14 atoms): 404 s on 16 vCPUs (AMD EPYC)."]}